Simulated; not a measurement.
{"formula": "La2Zn5Al3", "space_group": "Ibam", "property": "relaxed structure and formation energy", "method": {"name": "r²SCAN", "program": "dft", "known_error": "On alloys and other crystals with few anions or none in our tests, it missed measured formation enthalpies by 0.05 eV per atom and volumes by 1.5% on average. Its competing phases and elements may have used any of our builds. Put on one zero, their energies agreed within 0.13 meV per atom in nine of ten, but about one magnetic run in fifty ended in another state."}, "notes": ["A learned potential took the relaxation's first steps, and DFT finished it. No distortion of lower symmetry was looked for, except any that an order of spins or orbitals brings, so the crystal may be unstable against one.", "The hull is built from a list of measured and predicted phases of these elements, in the same method. Most of those were relaxed by a learned potential and then loosely by DFT, which in a few left the potential's cell as it was.", "The states at the Fermi level are averaged over about 0.1 eV.", "A label such as Zn1 counts that element's sites, in the structure's order.", "The formation energy is relative to double hcp La, hcp Zn and fcc Al.", "Our list of phases has no other structure of this formula, so none was compared."], "values": {"formation_energy_eV_per_atom": -0.456, "energy_above_hull_meV_per_atom": 17, "cohesive_energy_eV_per_atom": 3.06, "band_gap_eV": 0.0, "states_at_fermi_level_per_eV_per_atom": 0.32, "unenhanced_sommerfeld_coefficient_mJ_per_K2_per_mol_of_atoms": 0.75, "density_g_per_cm3": 5.75, "volume_Å3_per_atom": 19.81, "magnetic_order": "none", "dimensions_of_bonding": 3, "is_polar": false, "nearest_neighbours_Å": {"Zn–Al": 2.52, "Zn–Zn": 2.54, "La–Zn": 3.28}, "neighbours": {"La": "10 Zn at 3.28 to 3.43 Å and 6 Al at 3.30 to 3.46 Å", "Zn1": "4 Al at 2.57 Å, 4 Zn (2 at 3.06 and 2 at 3.19 Å) and 4 La at 3.37 Å", "Zn2": "5 Zn (2 at 2.54, 2 at 3.06 and 1 at 3.19 Å), 3 Al (2 at 2.59 and 1 at 2.93 Å) and 4 La (2 at 3.41 and 2 at 3.43 Å) [distorted cuboctahedron]", "Zn3": "3 Al (1 at 2.52 and 2 at 2.59 Å), 2 Zn at 2.54 Å and 4 La (1 at 3.28, 1 at 3.29 and 2 at 3.31 Å)", "Al1": "6 Zn (4 at 2.59 and 2 at 2.93 Å), 2 Al at 3.06 Å and 4 La at 3.46 Å [distorted cuboctahedron]", "Al2": "5 Zn (1 at 2.52, 2 at 2.57 and 2 at 2.59 Å) and 4 La (2 at 3.30, 1 at 3.31 and 1 at 3.36 Å)"}, "lowest_mixture_of_other_formulas": [{"formula": "LaZn2Al2", "space_group": "I4/mmm", "share_of_atoms": 0.75, "formation_energy_eV_per_atom": -0.507, "structure_is_from": "the Materials Project"}, {"formula": "LaZn4", "space_group": "Cmcm", "share_of_atoms": 0.25, "formation_energy_eV_per_atom": -0.372, "structure_is_from": "the Materials Project"}], "energy_above_that_mixture_meV_per_atom": 17}, "structure": {"cell": {"a": 10.59, "b": 12.24, "c": 6.114}, "sites": [["La", "8j", 0.2443, 0.1249, 0], ["Zn", "4a", 0, 0, 0.25], ["Zn", "8g", 0, 0.2605, 0.25], ["Zn", "8j", 0.1365, 0.3762, 0], ["Al", "4b", 0.5, 0, 0.25], ["Al", "8j", 0.126, 0.8705, 0]], "relaxed_in": "r²SCAN", "before_relaxation": {"source": "a calculated one from the Alexandria database", "space_group": "Ibam", "cell": {"a": 10.706, "b": 12.26, "c": 6.147}, "sites": [["La", "8j", 0.2451, 0.1247, 0], ["Zn", "4a", 0, 0, 0.25], ["Zn", "8g", 0, 0.2588, 0.25], ["Zn", "8j", 0.137, 0.3765, 0], ["Al", "4b", 0.5, 0, 0.25], ["Al", "8j", 0.1278, 0.8711, 0]]}}, "notes_on_the_results": {"notes": ["No lower state came from starting with parallel or opposed spins."]}, "run_times": {"relaxation_and_ground_state": ["The learned potential PET-MAD, first guess at the structure, which DFT may not use (20 atoms): 11 s on 4 vCPUs (AMD EPYC).", "r²SCAN single point, 2 runs (20 atoms): 17 s (96 k-points, light settings) and 21 s (24 k-points, spin-polarised) on 4 vCPUs (AMD EPYC).", "r²SCAN single point, 9 runs: from 11 s to 21 s (both of those: 20 atoms, 96 k-points, spin-polarised, light settings) on 16 vCPUs (AMD EPYC), summing to 2.2 min.", "r²SCAN relaxation (20 atoms, 96 k-points, 6 steps): 19 s on 16 vCPUs (AMD EPYC).", "r²SCAN single point with band energies (20 atoms, 144 k-points, bands at 117 k-points): 33 s on 16 vCPUs (AMD EPYC).", "Together these used 53 vCPU-minutes."]}}